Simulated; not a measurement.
{"formula": "Mg2PtIrO8", "space_group": "Cmmm", "property": "altermagnetism and spin splitting", "method": {"name": "r²SCAN", "program": "dft", "known_error": "Its classing of a given order agreed with a second analysis for all 137 antiferromagnets in our tests, so it is as sure as the calculated order and structure."}, "notes": ["These values belong to the calculated collinear order, which may well not be the real one, and another order would have others.", "The values leave out spin–orbit coupling.", "The remaining notes are on the crystal's structure and ground state.", "Without a U, r²SCAN can turn an insulating oxide or halide with moments into a metal.", "r²SCAN can give a metal moments that are too large, or that the real one lacks, and can choose the wrong order."], "caution": "The crystal's structure or ground state is in some doubt; see the notes after the results.", "structure": {"cell": {"a": 6.42, "b": 6.58, "c": 6.187}, "sites": [["Mg", "4k", 0, 0, 0.2472], ["Pt", "2b", 0.5, 0, 0], ["Ir", "2c", 0.5, 0, 0.5], ["O", "4g", 0.2047, 0, 0], ["O", "4h", 0.2154, 0, 0.5], ["O", "8n", 0, 0.3136, 0.2547]], "relaxed_in": "r²SCAN", "starting_structure": "a calculated one from the Alexandria database"}, "values": {"is_altermagnet": false, "largest_spin_moment_within_a_sphere_μB": 0.34}, "ground_state": {"method": "r²SCAN", "program": "dft", "energy_above_hull_meV_per_atom": 93, "magnetic_order": "antiferromagnetic", "kind_of_order_is_decided_in_this_method": false}, "notes_on_the_results": {"notes": ["In the calculated order, spins are parallel out to 3.09 Å, and opposed in half of the Ir–Ir pairs at 4.60 Å and in half of the Pt–Pt pairs at 4.60 Å. The real crystal's pattern can be another.", "It isn't an altermagnet, since a translation takes one spin's atoms to the other's, which makes the two spins' bands the same at every k-point. None of the orders that were searched is one.", "The remaining notes are on the crystal's structure and ground state.", "The magnetic order is undecided, since the lowest states are too close to rank with confidence."]}}